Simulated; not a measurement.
{"formula": "V4GaAl3", "space_group": "C2/m", "property": "magnetic ordering temperature, exchange couplings and magnons", "method": {"name": "r²SCAN linear response, with a classical Monte Carlo", "program": "The DFT code and UppASD 6.0.2"}, "notes": ["The spins are turned slightly, with all the electrons free to relax, and the energy is mapped on E = −Σ J e·e over pairs of unit vectors, so a positive J favours parallel spins.", "The Curie–Weiss temperature is much rougher than an ordering temperature, and can have the wrong sign where couplings compete.", "A coupling's neighbours are the number of such pairs that an atom of its first site has, on average.", "An element's sites are numbered as they come in the structure.", "The remaining notes are on the crystal's structure and ground state.", "r²SCAN can give a metal moments that are too large, or that the real one lacks, and can choose the wrong order.", "r²SCAN's large moments on V made several metals' volumes over 5% too large in our tests."], "caution": "Some of these results are doubtful; see the notes after them.", "structure": {"cell": {"a": 9.071, "b": 3.489, "c": 8.168, "beta": 116.79}, "sites": [["V", "4i", 0.2499, 0, 0.3743], ["V", "4i", 0.2508, 0, 0.8761], ["Ga", "2a", 0, 0, 0], ["Al", "2c", 0, 0, 0.5], ["Al", "4i", 0.4996, 0, 0.7502]], "relaxed_in": "r²SCAN", "starting_structure": "a calculated one from the Alexandria database"}, "values": {"neel_temperature_K": 1150, "mean_field_temperature_K": 1710, "curie_weiss_temperature_K": -1870, "model_keeps_the_order": true, "magnon_bandwidth_meV": 625, "fastest_magnon_speed_km_per_s": 210, "mean_spins_with_what_they_induce_μB": {"V1": 1.57, "V2": 1.58}, "chief_couplings": [{"pair": "V2–V2", "distance_Å": 2.68, "neighbours": 2, "spins": "opposed", "J_meV": -104.3}, {"pair": "V2–V2", "distance_Å": 3.49, "neighbours": 2, "spins": "parallel", "J_meV": -13.8}, {"pair": "V2–V2", "distance_Å": 4.04, "neighbours": 1, "spins": "opposed", "J_meV": 13.2}, {"pair": "V1–V2", "distance_Å": 2.69, "neighbours": 2, "spins": "opposed", "J_meV": -99.8}, {"pair": "V1–V2", "distance_Å": 5.36, "neighbours": 2, "spins": "opposed", "J_meV": -15.7}, {"pair": "V1–V2", "distance_Å": 5.36, "neighbours": 2, "spins": "parallel", "J_meV": 6.7}, {"pair": "V1–V1", "distance_Å": 2.69, "neighbours": 2, "spins": "opposed", "J_meV": -95.8}, {"pair": "V1–V1", "distance_Å": 3.49, "neighbours": 2, "spins": "parallel", "J_meV": -11.9}, {"pair": "V1–V1", "distance_Å": 4.05, "neighbours": 1, "spins": "opposed", "J_meV": 22.1}]}, "ground_state": {"method": "r²SCAN", "program": "dft", "energy_above_hull_meV_per_atom": null, "magnetic_order": "antiferromagnetic"}, "notes_on_the_results": {"notes": ["The state that began with all its spins parallel has lost its moments, and lies 55 meV per spin above this order in r²SCAN, which is far less than parallel spins do in the model. So its spins don't follow the model, and none of these values can be relied on.", "In this calculation it is a metal.", "All of one atom's couplings add up to: V1 +424, V2 +460 meV. In such a sum each counts as positive where it favours this order. The model fades them out between 12 and 24 Å, and each sum is of the faded ones, though the chief couplings are given whole. In the model, parallel spins lie 463 meV per spin above this order, with the structure held.", "In the model this order is stable against every small turn, so no spiral, canting or other order lies lower.", "The magnons are from linear spin-wave theory without anisotropy. The long waves' speed in the slowest direction couldn't be settled. The higher magnons would be broadened by the electrons' spin flips.", "The response is on a k-mesh of 810 points, with a smearing of 0.1 eV.", "A metal's distant couplings converge slowly. In our test on 142 metals of up to 16 atoms, by the force theorem, a k-mesh 1.5 times as fine, with the couplings faded out by 36 Å, changed the mean-field temperature by a median 1%. It changed those stiffnesses and magnon speeds that we would give as values by a median 3%, and one in ten by over 14%, and it reversed the order's stability against small turns in 9 of the metals.", "The remaining notes are on the crystal's structure and ground state.", "The energy above the hull isn't given, since it didn't pass our checks."]}, "run_times": {"this_property": ["r²SCAN single point (8 atoms, 144 k-points, spin-polarised, light settings): 13 s on 4 vCPUs (AMD EPYC).", "r²SCAN single point with exchange couplings (8 atoms, 810 k-points, spin-polarised): 5.8 min on 16 vCPUs (Intel Xeon).", "UppASD, classical Heisenberg Monte Carlo temperature scan with the model's ground state and spin waves (4 spins and 3,954 couplings per cell, supercells of some thousands of spins): 11 min on 4 vCPUs (AMD EPYC).", "Together these used 2.3 vCPU-hours."]}}